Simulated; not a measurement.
{"formula": "Th3Si2", "space_group": "P4/mbm", "property": "an error bar on a formation energy", "method": {"name": "BEEF-vdW's ensemble, starting from the crystal as relaxed in r²SCAN", "program": "VASP 6.6.1", "settings": {"compare": "elements"}, "run_in": "BEEF-vdW", "as_run": ["Energies in BEEF-vdW, by VASP. Each spread is one standard deviation over its ensemble of functionals, with the structures and densities held.", "The crystal was relaxed again in BEEF-vdW, and its volume fell by 0.1%."], "by_quantity": ["formation energy: BEEF-vdW, with its ensemble's spread"], "in_general": "The crystal, its elements and competing phases are relaxed in BEEF-vdW, which has an ensemble of variants (Wellendorff et al., 2012). All variants are GGAs with the same dispersion, so their spread misses shared errors. Of our 124 nonmagnetic compounds, 65% had a measured enthalpy within one spread. BEEF-vdW's formation enthalpies averaged 0.18 eV per atom too shallow for insulators, 0.12 for carbides, nitrides and borides, and about right for intermetallics. VASP gives the energies, their parts, forces and stresses, and ASE makes the ensemble's members from the parts. Our own scripts step the structures to their minima, take differences between phases, and work out the members' spread and shares."}, "notes": ["Energies in BEEF-vdW, by VASP. Each spread is one standard deviation over its ensemble of functionals, with the structures and densities held.", "It wasn't set against any competing phase."], "structure": {"cell": {"a": 7.856, "c": 4.167}, "sites": [["Th", "2a", 0, 0, 0], ["Th", "4h", 0.1807, 0.6807, 0.5], ["Si", "4g", 0.3877, 0.8877, 0]], "relaxed_in": "r²SCAN", "starting_structure": "a calculated one from the Materials Project"}, "values": {"formation_energy_in_BEEF-vdW_in_eV_per_atom": -0.657, "spread_of_the_formation_energy_over_BEEF-vdW's_ensemble_in_eV_per_atom": 0.099}, "notes_on_the_results": {"notes": ["The crystal was relaxed again in BEEF-vdW, and its volume fell by 0.1%.", "Formation energy: −0.657 eV per atom, with a spread of 0.099, from fcc Th (space group Fm-3m) and Si (space group Fd-3m)."], "on_the_method": {"uncertainty_of_the_calculation": {"formation energy": "0.1 eV per atom"}}}, "run_times": {"this_calculation": ["VASP, BEEF-vdW single point, 2 runs (10 atoms): 47 s (24 k-points, light settings) and 2.4 min (180 k-points) on 16 vCPUs.", "The learned potential PET-OMat, finite-difference Hessian to precondition DFT's relaxation (10 atoms): 12 s on 4 vCPUs (AMD EPYC).", "VASP, BEEF-vdW relaxation (10 atoms, 72 k-points, 3 steps): 2.5 min on 16 vCPUs (Intel Xeon).", "VASP, BEEF-vdW single point with its error ensemble, 3 runs: from 16 s (1 atom, 15×15×15 k-mesh) to 2.0 min (10 atoms, 180 k-points) on 16 vCPUs, summing to 2.6 min.", "Together these used 2.2 vCPU-hours."]}}